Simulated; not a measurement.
{"formula": "La2BiRhO6", "space_group": "P2_1/c", "property": "band gap under pressure", "method": {"name": "r²SCAN, from cells of slightly less and more volume with the shape and atoms relaxed, at 0 K", "program": "dft", "known_error": "In our tests of r²SCAN on nine mostly stiff crystals without moments, the gap's dE/d ln V was on average 1.0 eV from the measured one and its dE/dP 7 meV per GPa, though a soft crystal's error per GPa can be many times that."}, "notes": ["The slopes leave out spin–orbit coupling, which can change them.", "The remaining notes are on the crystal's structure and ground state.", "In our tests on compounds of Rh, Ir, Pd, Pt or Au with oxygen or a halogen, the gap in r²SCAN was typically 30 to 50% narrower than HSE06's, which may itself be too wide.", "With spin–orbit coupling a gap in r²SCAN is usually too narrow, so it needn't be nearer the real one than the gap without."], "caution": "Some of these results are doubtful; see the notes after them.", "structure": {"cell": {"a": 5.723, "b": 6.073, "c": 9.925, "beta": 123.61}, "sites": [["La", "4e", 0.272, 0.0628, 0.75], ["Bi", "2a", 0, 0, 0], ["Rh", "2d", 0.5, 0, 0.5], ["O", "4e", 0.1454, 0.0531, 0.2694], ["O", "4e", 0.2642, 0.6845, 0.0589], ["O", "4e", 0.3936, 0.2111, 0.067]], "relaxed_in": "r²SCAN", "starting_structure": "a calculated one from the Alexandria database"}, "values": {"gap_slope_with_pressure_meV_per_GPa": 3.1, "gap_slope_with_log_volume_eV": -0.48, "least_direct_gap_slope_with_log_volume_eV": -0.51, "hydrostatic_bulk_modulus_GPa": 157}, "ground_state": {"method": "r²SCAN", "program": "dft", "energy_above_hull_meV_per_atom": 105, "band_gap_eV": 1.46, "band_gap_with_spin_orbit_eV": 1.23, "magnetic_order": "none"}, "notes_on_the_results": {"notes": ["With 2% less and more volume (steps of 0.02 in ln V), and the shape and atoms relaxed, the pressure changes by +3.27 and −2.99 GPa, which is a bulk modulus of 157 GPa. Each 1% of volume changes a by 0.40%, b by 0.17% and c by 0.42%, and the angles too.", "The r²SCAN gap changes by +7 meV when squeezed and by −12 meV when stretched, so dE/d ln V is −0.48 eV and dE/dP is 3.1 meV per GPa. The two sides differ, so that slope is rough.", "The least direct gap changes by +8 meV when squeezed and by −12 meV when stretched, so its dE/d ln V is −0.51 eV and its dE/dP is 3.2 meV per GPa.", "A slope of under 1 eV in the volume is within the method's error, so even its sign is unsure."]}, "run_times": {"this_property": ["r²SCAN relaxation in a fixed cell, 9 runs (20 atoms, 140 k-points): from 8 s (2 steps) to 75 s (5 steps) on 16 vCPUs, summing to 4.2 min.", "r²SCAN single point with band energies, 3 runs (20 atoms, 36 k-points, bands at 58 k-points): 6 to 9 s each on 16 vCPUs (AMD EPYC), summing to 23 s.", "Together these used 73 vCPU-minutes."]}}